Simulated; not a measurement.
{"formula": "CaScTaIr2", "space_group": "I-4m2", "property": "relaxed structure and formation energy", "method": {"name": "r²SCAN", "program": "dft", "known_error": "On alloys and other crystals with few anions or none in our tests, it missed measured formation enthalpies by 0.05 eV per atom and volumes by 1.5% on average. Its competing phases and elements may have used any of our builds. Put on one zero, their energies agreed within 0.13 meV per atom in nine of ten, but about one magnetic run in fifty ended in another state."}, "notes": ["A learned potential took the relaxation's first steps, and DFT finished it. No distortion of lower symmetry was looked for, except any that an order of spins or orbitals brings, so the crystal may be unstable against one.", "The values with spin–orbit coupling rest on a further run, with no atom moved. All the others leave it out.", "The hull is built from a list of measured and predicted phases of these elements, in the same method. Most of those were relaxed by a learned potential and then loosely by DFT, which in a few left the potential's cell as it was.", "In our tests the cohesive energies of 22 transition metals missed by 0.4 eV per atom on average, and a compound carries its elements' errors in proportion.", "The states at the Fermi level are averaged over about 0.1 eV.", "Our list of phases has no other structure of this formula, so none was compared."], "values": {"formation_energy_eV_per_atom": -0.689, "energy_above_hull_meV_per_atom": 67, "cohesive_energy_eV_per_atom": 6.35, "band_gap_eV": 0.0, "states_at_fermi_level_per_eV_per_atom": 0.69, "unenhanced_sommerfeld_coefficient_mJ_per_K2_per_mol_of_atoms": 1.64, "density_g_per_cm3": 10.33, "volume_Å3_per_atom": 20.91, "magnetic_order": "none", "formation_energy_with_spin_orbit_eV_per_atom": -0.689, "band_gap_with_spin_orbit_eV": 0.0, "states_at_fermi_level_with_spin_orbit_per_eV_per_atom": 0.67, "dimensions_of_bonding": 3, "is_polar": false, "nearest_neighbours_Å": {"Ir–Ir": 2.59, "Sc–Ir": 2.62, "Ta–Ir": 2.62, "Ca–Ir": 3.35}, "neighbours": {"Ca": "8 Ir at 3.35 Å, 4 Sc at 3.50 Å and 4 Ta at 3.50 Å", "Sc": "4 Ir at 2.62 Å, 4 Ta at 3.09 Å and 4 Ca at 3.50 Å [distorted cuboctahedron]", "Ta": "4 Ir at 2.62 Å, 4 Sc at 3.09 Å and 4 Ca at 3.50 Å [distorted cuboctahedron]", "Ir": "1 Ir at 2.59 Å, 2 Sc at 2.62 Å, 2 Ta at 2.62 Å and 4 Ca at 3.35 Å"}, "lowest_mixture_of_other_formulas": [{"formula": "ScIr", "space_group": "Pm-3m", "share_of_atoms": 0.4, "formation_energy_eV_per_atom": -1.122, "structure_is_from": "the Materials Project"}, {"formula": "CaTa2Ir2", "space_group": "I4/mmm", "share_of_atoms": 0.385, "formation_energy_eV_per_atom": -0.604, "structure_is_from": "OQMD"}, {"formula": "Ca4Ir", "space_group": "I4_1/amd", "share_of_atoms": 0.154, "formation_energy_eV_per_atom": -0.276, "structure_is_by_analogy": true}, {"formula": "Ta3Ir", "space_group": "Pm-3n", "share_of_atoms": 0.061, "formation_energy_eV_per_atom": -0.542, "structure_is_by_analogy": true}], "energy_above_that_mixture_meV_per_atom": 67}, "structure": {"cell": {"a": 4.369, "c": 10.952}, "sites": [["Ca", "2a", 0, 0, 0], ["Sc", "2c", 0, 0.5, 0.25], ["Ta", "2d", 0, 0.5, 0.75], ["Ir", "4e", 0, 0, 0.3819]], "relaxed_in": "r²SCAN", "before_relaxation": {"source": "a calculated one from the Alexandria database", "space_group": "I-4m2", "cell": {"a": 4.385, "c": 11.047}, "sites": [["Ca", "2a", 0, 0, 0], ["Sc", "2c", 0, 0.5, 0.25], ["Ta", "2d", 0, 0.5, 0.75], ["Ir", "4e", 0, 0, 0.3819]]}}, "notes_on_the_results": {"notes": ["The formation energy is relative to fcc Ca, hcp Sc (ferromagnetic in r²SCAN, unlike the real metal; the moments lower that metal by about 40 meV per Sc atom), bcc Ta and fcc Ir.", "No lower state came from starting with parallel or opposed spins."]}, "run_times": {"relaxation_and_ground_state": ["The learned potential PET-MAD, first guess at the structure, which DFT may not use (5 atoms): 13 s on 4 vCPUs (AMD EPYC).", "r²SCAN single point, 8 runs: from 8 s (5 atoms, 288 k-points, spin-polarised, light settings) to 32 s (10 atoms, 144 k-points, spin-polarised, light settings) on 4 vCPUs (AMD EPYC), summing to 2.0 min.", "r²SCAN single point (10 atoms, 144 k-points, spin-polarised, light settings): 12 s on 16 vCPUs (AMD EPYC).", "r²SCAN relaxation (5 atoms, 400 k-points, 4 steps): 15 s on 4 vCPUs (AMD EPYC).", "r²SCAN single point with band energies (5 atoms, 512 k-points, bands at 184 k-points): 32 s on 4 vCPUs (AMD EPYC).", "r²SCAN single point with density of states (5 atoms, 243 k-points, 1,944-point k-mesh for the density of states): 24 s on 4 vCPUs (AMD EPYC).", "r²SCAN+SOC single point with density of states (5 atoms, 243 k-points, 1,944-point k-mesh for the density of states): 17 s on 16 vCPUs (AMD EPYC).", "Together these used 21 vCPU-minutes."]}}